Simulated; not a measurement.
{"formula": "Cs3USe4", "space_group": "P2/c", "property": "electric field gradients and quadrupole couplings", "method": {"name": "r²SCAN+rVV10", "program": "dft", "known_error": "In our tests on 74 crystals, none a known magnet or with a U, 83 quadrupole couplings lay typically 10% from the measured ones, but small ones can be far off, and in four salts with nearly degenerate d orbitals Fe's Mössbauer splittings were mostly 1.6 to 3 times too large."}, "notes": ["The gradients are for atoms at rest. Vzz is the tensor's principal value of largest size. A coupling is the size of eQVzz/h, for the isotope's tabulated quadrupole moment Q (Stone, IAEA, INDC(NDS)-0833, 2021). A site's number counts its element's sites in the structure's order.", "Spin–orbit coupling is left out, which can move the gradients at and beside U. In our tests it moved some heavy elements' by next to nothing, and Bi's in Bi₂Se₃ by over half.", "The gradients are those of the magnetic state, whose order, uneven filling of the orbitals or slight distortion can give a site a gradient or an asymmetry that the structure's symmetry forbids. Where it makes a site's atoms differ, the largest is given. An NQR line leaves out the hyperfine field of that order, which would split it.", "The remaining notes are on the crystal's structure and ground state.", "A partly filled 5f shell has several states in r²SCAN, and a calculation can end in one that is up to 0.1 eV per atom above the lowest, with another gap and another ranking of the magnetic orders.", "The ground state's moments on uranium are the spins alone, without the orbital moments that spin–orbit coupling brings. The real moments on uranium, and their order, may be quite different, or they may vanish.", "r²SCAN puts the filled 5f levels of uranium too high and the empty ones too low, so the real gap may be much wider than r²SCAN's.", "With spin–orbit coupling a gap in r²SCAN+rVV10 is usually too narrow, so it needn't be nearer the real one than the gap without.", "r²SCAN+rVV10 can choose the wrong magnetic order, or give one to a crystal that really has none."], "caution": "Some of these results are doubtful; see the notes after them.", "values": {"sites": {"Cs1": {"Vzz_1e21_V_per_m2": -14.5, "asymmetry": 0.54, "Vzz_axis": "at 33° to its shortest bond (to Se)", "isotope": "133Cs", "quadrupole_coupling_size_MHz": 1.2, "highest_NQR_line_MHz": 0.25}, "Cs2": {"Vzz_1e21_V_per_m2": -13.0, "asymmetry": 0.35, "Vzz_axis": "at 19° to its shortest bond (to Se)", "isotope": "133Cs", "quadrupole_coupling_size_MHz": 1.08, "highest_NQR_line_MHz": 0.228}, "Cs3": {"Vzz_1e21_V_per_m2": -8.85, "asymmetry": 0.8, "Vzz_axis": "along b", "isotope": "133Cs", "quadrupole_coupling_size_MHz": 0.734, "highest_NQR_line_MHz": 0.146}, "U": {"Vzz_1e21_V_per_m2": null}, "Se1": {"Vzz_1e21_V_per_m2": -2.84, "asymmetry": 0.9}, "Se2": {"Vzz_1e21_V_per_m2": -5.6, "asymmetry": 0.47}}}, "structure": {"cell": {"a": 8.707, "b": 9.75, "c": 7.63, "beta": 108.41}, "sites": [["Cs", "2e", 0, 0.0979, 0.25], ["Cs", "2e", 0, 0.6051, 0.25], ["Cs", "2f", 0.5, 0.3953, 0.25], ["U", "2f", 0.5, 0.89, 0.25], ["Se", "4g", 0.2893, 0.3008, 0.5582], ["Se", "4g", 0.3264, 0.097, 0.007]], "relaxed_in": "r²SCAN+rVV10", "starting_structure": "a guess, made by putting other elements into another crystal's structure, and relaxing or resizing it with learned potentials"}, "ground_state": {"method": "r²SCAN+rVV10", "program": "dft", "energy_above_hull_meV_per_atom": 0, "magnetic_order": "antiferromagnetic"}, "notes_on_the_results": {"notes": ["In 10²¹ V/m², Vzz comes out as +9.45 (asymmetry 0.29) at U. That isn't given as a value, since the f shell may be partly filled, and this calculation can't be relied on for which of its orbitals are filled.", "Where the asymmetry is near 1, Vzz's sign and axis say little.", "The remaining notes are on the crystal's structure and ground state.", "The ground state's band edges weren't searched for again with spin–orbit coupling, so its gap with that may be too wide."]}, "run_times": {"this_property": ["r²SCAN+rVV10 single point with electric field gradients (32 atoms, 36 k-points, spin-polarised): 2.4 min on 16 vCPUs (Intel Xeon)."]}}